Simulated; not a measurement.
{"formula": "SrCuIn4", "space_group": "Cmcm", "property": "orbital make-up of the electronic states", "method": {"name": "r²SCAN, with Löwdin's projections of the states", "program": "our DFT code", "known_error": "In our tests on 61 crystals, our DFT code and VASP agreed within 0.05 eV on a centre and 1 point on a share nine times in ten, but another choice of orbitals often changes a share by 10 to 60% of itself, and typically moves a centre by 0.1 eV, or by 0.3 for an early metal's d and 0.7 for a metal's p."}, "notes": ["Our DFT code projects the states on free atoms' orbitals, made orthogonal by Löwdin's method, and our own script averages over energy, so counts and shares are approximate.", "A shell's centre is the mean energy of the middle 80% of its filled states, over all its element's atoms, and its marks are the means around their 10% and 90% points. Its count includes its share of the bonds, so a formally empty shell has one too.", "Energies are from the Fermi level, and states are counted down to −12 eV, or −17 for In 5s and In 5p. A shell may have gaps between its marks, so its centre is a mean and needn't be a level. Weight in a distant band can pull a mark far out, and the centre too.", "Densities of states are of both spins, and are converged to about 5%, except beside narrow peaks and in dips. Those at the Fermi level are averaged over about 0.1 eV, so beside a steep edge they take in its tail.", "The rest of the states lies in shells that aren't named, such as most elements' outer s, or in no orbital, as between the atoms. Most metals' empty p shells aren't projected on, so their neighbours' counts and shares take in part of that weight.", "The empty d shell of Sr is projected on for the shares, and not for the counts.", "The d shell of Sr is wide enough to take in part of the neighbours' states, so its weight at the Fermi level can be too high.", "These states are calculated without spin–orbit coupling, which would split In 5p."], "structure": {"cell": {"a": 4.53, "b": 17.178, "c": 7.494}, "sites": [["Sr", "4c", 0, 0.3796, 0.25], ["Cu", "4c", 0, 0.7273, 0.25], ["In", "4a", 0, 0, 0], ["In", "4c", 0, 0.5732, 0.25], ["In", "8f", 0, 0.1869, 0.0514]], "relaxed_in": "r²SCAN", "starting_structure": "a calculated one from the Alexandria database"}, "values": {"filled_shells": {"Cu 3d": {"electrons_per_atom": 9.7, "centre_eV": -3.46, "lower_mark_eV": -4.0, "upper_mark_eV": -2.8}, "In 5s": {"electrons_per_atom": 1.3, "centre_eV": -5.37, "lower_mark_eV": -8.5, "upper_mark_eV": -1.6}, "In 5p": {"electrons_per_atom": 2.2, "centre_eV": -2.98, "lower_mark_eV": -7.1, "upper_mark_eV": -0.7}}, "states_at_the_fermi_level_per_eV_per_atom": 0.29, "mean_states_per_eV_per_atom_in_ranges_from_the_fermi_level": {"−1.5 to 0 eV": 0.41, "−0.3 to 0 eV": 0.29, "0 to 0.3 eV": 0.31, "0 to 1.5 eV": 0.37}, "shares_at_the_fermi_level_percent": {"In 5p": 55, "In 5s": 19, "Sr 4d": 18, "Cu 3d": 4, "the rest": 5}, "states_at_the_fermi_level_per_eV_per_atom_of_its_element": {"Sr 4d": 0.31, "Cu 3d": 0.067, "In 5s": 0.082, "In 5p": 0.24}}, "ground_state": {"method": "r²SCAN", "program": "our DFT code", "energy_above_hull_meV_per_atom": 7, "magnetic_order": "none"}, "notes_on_the_results": {"notes": ["Within 1.5 eV of the Fermi level the density of states, per eV and atom and averaged over about 0.1 eV, is highest (0.55) at −1.40 eV. Within 1.5 eV of the Fermi level it is lowest (0.29) at −0.05 eV."]}, "run_times": {"this_property": ["Our DFT code, r²SCAN single point with density of states, 2 runs (12 atoms, 320 k-points, 2,025-point k-mesh for the density of states): 56 to 57 s each on 16 vCPUs (AMD EPYC).", "Of these, the runs added for the analysis of the shells (methods run: r²SCAN) used 15 vCPU-minutes.", "Of these, the runs added for the analysis of the Fermi level (methods run: r²SCAN) used 15 vCPU-minutes.", "A calculation may also rest on runs that weren't added for it."]}}